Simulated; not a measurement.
{"material": "amorphous La₂Si₂O₇", "defect": "Zr in place of La", "method": "These results are calculated by density functional theory, in the hybrid HSE06 unless a key names another functional. The film is modelled by 6 periodic cells, with no surface, which were chosen from 8 for a low energy, a wide gap and few dangling bonds. First the learned potential PET-MAD-S 1.6 quenched them from the melt at about 70 K/ps, with springs to keep hot anions from pairing. r²SCAN then aged each by keeping whichever of over 100 local disturbances lowered it, and r²SCAN+rVV10 relaxed it to zero stress. Plain r²SCAN then relaxed its atoms once more. Each site is a random La atom of a cell. The film only relaxes about the defect, and isn't melted or annealed with it, so an impurity that was there during growth may be bonded otherwise. Our plane-wave PAW DFT code relaxed each charge at fixed volume and spin, first in r²SCAN (500 eV) from distorted starts and from the neighbouring charges' structures, and then in HSE06 (450 eV) from the best of those, at Γ. Spin–orbit coupling and zero-point motion are left out. Charged cells have Kumagai and Oba's correction, and vertical levels that of Gake et al., both in our own code, with the film's dielectric constants from perturbation theory in r²SCAN, at Γ in one to three of its cells. A carrier that is trapped away from the defect gets a point charge of its own, even in a neutral cell. Where such a neutral has one pair and no spin, the defect's point charge is shifted by the dipole of the ions' moves. With a distant carrier the correction is rough, and can be off by more than the error stated below.", "known_error": "In our tests, mostly on vacancies, H and main-group guests in oxides and nitrides, a site's thermodynamic level in HSE06 moved by 0.05 eV in VASP at the same structures (root mean square), by 0.2 in a cell four times as large, and by 0.2 with 60% more starts, which moved a mean of six sites by 0.1. Most hardly moved, and a few by 1 eV or more. Those starts moved HSE06's vertical levels by 0.4 eV, and formation energies in both HSE06 and r²SCAN by 0.2, apart from two sites in Si₃N₄. Where we compared them, HSE06's gaps of such cells lay from about 1.5 eV under measured ones (SiO₂ and AlN) to about 1 over (Nb₂O₅), so whether a level near an edge is in a real film's gap isn't settled.", "check_against_measurements": "In HSE06, eleven vertical levels in amorphous oxides were 0.9 eV from measured absorption, photoemission and detrapping energies (root mean square), which misses our bar of 0.6, though an absorption also has the attraction that these leave out. The error in a change was 1.2 eV, against 2.1 for predicting none. HSE06's thermodynamic levels in two silicate glasses failed against redox potentials in melts: under 80% of pairs were in order, and changes were worse than predicting none. A melt compensates each charge and these cells don't, and the errors follow the defect's charge, by about 1 eV for each unit.", "definitions": "A level is the Fermi level at which two relaxed charges are equal in energy, whatever barrier lies between them. A vertical level keeps the atoms of its first charge, and has no attraction between electron and hole. Each method's edges are its own highest filled and lowest empty levels of the same cell with nothing added. They can be tail states, and they and the film's own traps can lie on the miscoordinated atoms that a fast quench leaves. U is the level at which a charge gains an electron less that at which it loses one. It is given only at sites where every carrier is on or beside the defect, and the spin on the Zr changes in both steps with no bond between anions made or broken, so its mean needn't be the difference of the mean levels. A carrier counts as spread if under about half of it lies in a sphere of 15 atoms' volume. So small a cell can't hold a shallow, hydrogen-like state. A state with no unpaired electron is spin-restricted. Each method has its own state of each charge, which is the lowest that it found before any correction, except that one with a spread carrier has to be 0.7 eV lower to count, and one with a carrier trapped elsewhere 0.5 eV. Charges that weren't tried can be lower, as the film itself can trap further carriers. A bond is any contact within 0.45 Å of the covalent radii's sum that no third atom bridges at over 80°. But two cations, or two anions, that have two N or O neighbours in common count as bonded only if they share a filled orbital near the gap. Formation energies have the Fermi level at the method's own valence edge, and exchange atoms with ω-Zr and double hcp La. They leave out what the glass itself gained, where undoing the defect shows a gain. If the Zr held all the change, its formal valence would be the charge plus 3.", "charges_tried": ["+1", "0", "−1"], "sites": 6, "levels": [{"charges": "+1/0", "above_valence_edge_in_hse06_ev": {"mean": 4.86, "standard_deviation": 0.46, "sites": 6}, "below_conduction_edge_in_hse06_ev": {"mean": 0.98, "standard_deviation": 0.26, "sites": 6}, "above_valence_edge_by_site_in_hse06_ev": [5.45, 5.12, 4.97, 4.8, 4.09, 4.7], "above_valence_edge_where_all_carriers_are_on_or_beside_the_defect_in_hse06_ev": {"mean": 4.87, "standard_deviation": 0.51, "sites": 5}, "above_valence_edge_in_r2scan_ev": {"mean": 4.04, "standard_deviation": 0.52, "sites": 6}, "notes_on_hse06": ["At 1 of the 6 sites a carrier lies mainly on the film's atoms beyond the defect's first neighbours at charge 0, in a trap that the film has anyway or that the defect made."]}, {"charges": "0/−1", "above_valence_edge_in_hse06_ev": {"mean": 4.85, "standard_deviation": 0.7, "sites": 6}, "below_conduction_edge_in_hse06_ev": {"mean": 0.98, "standard_deviation": 0.72, "sites": 6}, "above_valence_edge_by_site_in_hse06_ev": [4.87, 3.67, 5.79, 5.09, 4.6, 5.09], "above_valence_edge_where_all_carriers_are_on_or_beside_the_defect_in_hse06_ev": {"mean": 4.8, "standard_deviation": 0.77, "sites": 5}, "above_valence_edge_in_r2scan_ev": {"mean": 4.08, "standard_deviation": 0.7, "sites": 6}, "notes_on_hse06": ["At 1 of the 6 sites a carrier lies mainly on the film's atoms beyond the defect's first neighbours at charge 0, in a trap that the film has anyway or that the defect made."]}, {"charges": "+1/−1", "above_valence_edge_in_hse06_ev": {"mean": 4.85, "standard_deviation": 0.41, "sites": 6}, "below_conduction_edge_in_hse06_ev": {"mean": 0.98, "standard_deviation": 0.33, "sites": 6}, "above_valence_edge_by_site_in_hse06_ev": [5.16, 4.39, 5.38, 4.94, 4.34, 4.9], "above_valence_edge_in_r2scan_ev": {"mean": 4.06, "standard_deviation": 0.39, "sites": 6}}], "vertical_levels": [{"from_charge": "+1", "to_charge": "0", "above_valence_edge_in_hse06_ev": {"mean": 5.51, "sites": 1}, "below_conduction_edge_in_hse06_ev": {"mean": 0.02, "sites": 1}, "above_valence_edge_by_site_in_hse06_ev": [null, null, null, null, 5.51, null], "notes_on_hse06": ["At 5 of the 6 sites there is no value, as a carrier lay away from the defect, the orbital nearest the gap wasn't the defect's, the changed state wasn't found on it, or a calculation failed. Any mean leaves such sites out."]}, {"from_charge": "0", "to_charge": "+1", "above_valence_edge_in_hse06_ev": {"mean": 3.38, "standard_deviation": 0.62, "sites": 5}, "below_conduction_edge_in_hse06_ev": {"mean": 2.48, "standard_deviation": 0.39, "sites": 5}, "above_valence_edge_by_site_in_hse06_ev": [4.09, 3.64, 3.6, null, 2.45, 3.13], "notes_on_hse06": ["At 1 of the 6 sites there is no value, as a carrier lay away from the defect, the orbital nearest the gap wasn't the defect's, the changed state wasn't found on it, or a calculation failed. Any mean leaves such sites out."]}, {"from_charge": "0", "to_charge": "−1", "above_valence_edge_in_hse06_ev": {"mean": 5.97, "sites": 1}, "below_conduction_edge_in_hse06_ev": {"mean": -0.21, "sites": 1}, "above_valence_edge_by_site_in_hse06_ev": [null, null, null, null, null, 5.97], "notes_on_hse06": ["At 5 of the 6 sites there is no value, as a carrier lay away from the defect, the orbital nearest the gap wasn't the defect's, the changed state wasn't found on it, or a calculation failed. Any mean leaves such sites out.", "At 1 of the 6 sites it lies within the conduction band."]}, {"from_charge": "−1", "to_charge": "0", "above_valence_edge_in_hse06_ev": {"mean": 2.52, "standard_deviation": 1.36, "sites": 6}, "below_conduction_edge_in_hse06_ev": {"mean": 3.31, "standard_deviation": 1.31, "sites": 6}, "above_valence_edge_by_site_in_hse06_ev": [2.24, 1.69, 4.29, 1.6, 1.17, 4.15]}], "u_by_charge_in_hse06_ev": {"0": {"mean": -0.06, "standard_deviation": 0.94, "sites": 5}}, "states_in_hse06": [{"charge": "+1", "sites_where_it_is_the_lowest_of_the_charges_tried_somewhere_in_the_gap": 6, "sites_by_unpaired_electrons": {"0": 6}, "bonds_of_the_added_Zr": {"O": {"mean_number": 6.0, "mean_length_angstrom": 2.15}}, "formation_energy_in_r2scan_ev": {"mean": -1.7, "standard_deviation": 0.59, "sites": 6}}, {"charge": "0", "sites_by_where_its_carriers_lie": {"on or beside the defect": 5, "some trapped elsewhere in the film": 1}, "sites_where_it_is_the_lowest_of_the_charges_tried_somewhere_in_the_gap": 4, "sites_by_unpaired_electrons": {"1": 6}, "sites_by_element_with_most_spin": {"Zr": 5, "La": 1}, "the_guests_spin_and_bonds_are_of": "the 5 of these sites with no carrier elsewhere", "spin_on_the_added_Zr_where_the_state_has_unpaired_electrons": {"mean": 0.65, "standard_deviation": 0.12, "sites": 5}, "bonds_of_the_added_Zr": {"O": {"mean_number": 6.2, "mean_length_angstrom": 2.27}}, "formation_energy_in_r2scan_ev": {"mean": 2.34, "standard_deviation": 0.73, "sites": 6}}, {"charge": "−1", "sites_by_where_its_carriers_lie": {"on or beside the defect": 6}, "sites_where_it_is_the_lowest_of_the_charges_tried_somewhere_in_the_gap": 6, "sites_by_unpaired_electrons": {"0": 5, "2": 1}, "sites_by_element_with_most_spin": {"Zr": 1}, "spin_on_the_added_Zr_where_the_state_has_unpaired_electrons": {"mean": 1.25, "sites": 1}, "bonds_of_the_added_Zr": {"O": {"mean_number": 5.3, "mean_length_angstrom": 2.22}, "Si": {"mean_number": 0.7, "mean_length_angstrom": 2.8}}, "formation_energy_in_r2scan_ev": {"mean": 6.42, "standard_deviation": 0.52, "sites": 6}}], "film": {"cells": 6, "atoms_in_a_cell": {"La": 20, "O": 70, "Si": 20}, "atoms_of_all_its_cells_by_number_of_bonds_in_r2scan": {"La": {"6": 12, "7": 42, "8": 59, "9": 7}, "O": {"2": 26, "3": 247, "4": 147}, "Si": {"4": 120}}, "density_in_r2scan_rvv10_g_per_cm3": 4.7, "static_dielectric_constant_in_r2scan": 13.55, "electronic_dielectric_constant_in_r2scan": 3.26, "gap_in_hse06_ev": 5.83, "gap_in_r2scan_ev": 4.61, "cells_found_to_trap_one_hole_stably_with_nothing_added_in_hse06": "6 of 6", "level_of_that_hole_above_valence_edge_in_hse06_ev": {"mean": 1.02, "standard_deviation": 0.19, "sites": 6}, "cells_found_to_trap_one_electron_stably_with_nothing_added_in_hse06": "6 of 6", "level_of_that_electron_above_valence_edge_in_hse06_ev": {"mean": 5.15, "standard_deviation": 0.28, "sites": 6}}, "run_times": ["a batch of r²SCAN relaxations in our DFT code, 108 runs (110 atoms): 13 to 915 s each on 16 vCPUs (AMD EPYC, Intel Xeon).", "a batch of HSE06 relaxations in our DFT code, 33 runs (110 atoms): 46 to 847 s each on 16 vCPUs (AMD EPYC).", "a batch of HSE06 single points in our DFT code, 6 runs (110 atoms): 71 to 237 s each on 16 vCPUs (AMD EPYC).", "a further HSE06 relaxation in our DFT code, 2 runs (110 atoms): 144 to 390 s each on 16 vCPUs (Intel Xeon).", "a further HSE06 single point in our DFT code (110 atoms): 192 s on 16 vCPUs (Intel Xeon)."]}